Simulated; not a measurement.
{"material": "amorphous Sn₅₂Zn₄₈ oxide", "family": "amorphous oxide semiconductors", "design": {"base": "Zn", "second": "Sn", "second_percent": 52, "third": null, "third_percent": 0, "fourth": null, "fourth_percent": 0}, "nominal_atomic_percent": {"O": 60.32, "Sn": 20.63, "Zn": 19.05}, "method": "One cell of this glass, which learned potentials quenched from the melt and DFT then relaxed. One cell's values scatter about the glass's. Springs kept the hot anions from pairing. So fast a quench leaves more disorder than a real glass has, and the composition may really crystallise or unmix. VASP then calculated the cells in r²SCAN+rVV10 at one k-point, without spin. A cell counts as relaxed if no force is over 0.15 eV/Å. A learned potential proposes how the ions follow a strain or a field, and directions in which it slides are pinned. That can leave one cell's modulus a fifth too high. The moduli are Voigt's averages, an upper bound. Neighbours are counted within 1.32 times the cation's usual distance to its three nearest anions, and their means are over the cations. The mean bond length averages each kind of bond's median. The formation energy is from the elements' crystals and molecules, whose runs had their own cutoff and k-meshes, with no correction. The electrons' responses are plain r²SCAN's. ε∞ is from our DFT code, by perturbation theory on a 3×3×3 mesh, with the cells as VASP had relaxed them. The ions' part of κ is VASP's, with Born charges from a finite field at one k-point. The spectrum is VASP's, of independent electrons on a 3×3×3 mesh, with the empty bands raised by HSE06's shift. Tauc's line is fitted where α is 30,000 to 200,000 per cm, and no gap is given where it ends well below the cells' lowest transitions. The index is at 633 nm, from our DFT code's ε∞, with that spectrum's dispersion.", "check_against_measurements": {"summary": "Against measurements on dense films and bulk glasses of oxides and oxynitrides, this method's mean error, and its root-mean-square error in a change, were: density 1% low and 5% (45 cases); Young's modulus 18% low and 21% (29 cases); index 1% high and 3% (34 cases); dielectric constant κ 3% low and 37% (76 cases); Tauc gap 13% low and 23% (31 cases, and 1 with no value). Over amorphous materials of all sorts, they were 1% high and 2% for 50 bond lengths, and 1% high and 13% for 53 coordination numbers. No formation energy or thermal conductivity was compared. Those cases had ε∞ from VASP's finite field at one k-point, so the index and κ with our DFT code's ε∞ haven't been compared with measurements.", "properties": {"density": {"bar": "met", "least_change_taken_as_resolved": "12%"}, "Young's modulus": {"bar": "missed, with an error in a change of 21% (23% among films), against a bar of 11% and 64% for predicting no change", "least_change_taken_as_resolved": "26%"}, "refractive index": {"bar": "missed, with an error in a change of 4.1% among films, against a bar of 3.5% and 19% for predicting no change", "least_change_taken_as_resolved": "7%"}, "dielectric constant κ": {"bar": "missed, with an error in a change of 37% (45% among films), against a bar of 15% and 90% for predicting no change", "least_change_taken_as_resolved": "57%"}, "mean bond length": {"bar": "missed, with an error in a change of 2.7% among films, against a bar of 2% and 22% for predicting no change", "least_change_taken_as_resolved": "4%"}, "mean coordination number": {"bar": "missed, with an error in a change of 13% (15% among films), against a bar of 10% and 69% for predicting no change", "least_change_taken_as_resolved": "17%"}}}, "atoms_in_the_cell": {"O": 59, "Sn": 20, "Zn": 19}, "density_g_per_cm3": 6.26, "youngs_modulus_gpa": 109.97, "mean_coordination": 5.154, "mean_bond_length_angstrom": 2.041, "formation_energy_ev_per_atom": -1.687, "static_dielectric_constant": 14.211, "refractive_index": 2.116, "bulk_modulus_gpa": 114.49, "shear_modulus_gpa": 41.036, "electronic_dielectric_constant": 4.253, "hse06_gap_between_levels_at_gamma_ev": 2.424, "failures": [], "structure_from_the_learned_potential": {"cubic_cell_side_angstrom": 10.675, "positions_angstrom": {"O": [[8.711, 3.183, 1.436], [3.763, 9.154, 4.804], [3.685, 8.515, 7.918], [4.386, 1.198, 4.38], [4.021, 5.062, 8.395], [5.707, 7.245, 6.981], [4.62, 3.887, 2.525], [8.86, 9.885, 8.62], [1.223, 8.631, 5.146], [9.164, 9.234, 4.737], [0.844, 3.09, 1.393], [2.052, 3.496, 3.693], [9.286, 2.422, 9.579], [1.036, 3.956, 6.487], [1.241, 9.576, 7.942], [6.633, 10.309, 6.683], [8.728, 0.056, 0.75], [8.335, 7.816, 6.905], [6.654, 0.501, 9.865], [2.575, 1.239, 2.142], [4.151, 6.645, 10.52], [4.21, 7.232, 2.763], [4.078, 1.341, 9.491], [2.049, 1.604, 7.644], [1.535, 6.541, 8.563], [6.597, 3.437, 10.104], [5.938, 8.723, 9.674], [5.195, 10.319, 2.318], [7.901, 0.598, 3.585], [0.039, 6.722, 6.474], [8.725, 6.163, 4.323], [6.899, 6.097, 9.407], [0.039, 0.307, 2.504], [1.108, 4.081, 9.505], [10.089, 8.182, 2.598], [7.479, 4.884, 6.743], [6.12, 2.72, 7.638], [0.458, 9.072, 0.136], [3.968, 3.426, 6.006], [9.392, 5.115, 9.033], [3.286, 9.742, 0.025], [6.149, 1.907, 1.439], [6.921, 5.446, 2.058], [5.729, 5.446, 4.893], [1.04, 6.313, 3.71], [1.395, 1.247, 5.017], [6.394, 8.287, 4.723], [6.837, 2.734, 4.506], [1.731, 6.483, 0.796], [9.666, 5.565, 1.187], [4.163, 0.193, 7.009], [9.9, 3.28, 4.064], [1.301, 0.747, 10.032], [8.888, 7.684, 10.36], [3.413, 3.726, 10.674], [7.42, 8.672, 1.711], [9.341, 1.066, 6.378], [2.322, 9.041, 2.449], [2.939, 6.626, 5.86]], "Sn": [[7.211, 6.636, 5.637], [7.671, 9.382, 10.306], [2.871, 3.301, 1.888], [10.595, 7.309, 0.872], [1.717, 7.831, 7.031], [3.155, 1.622, 5.906], [2.641, 7.611, 4.051], [2.589, 5.494, 9.893], [10.252, 7.486, 4.618], [1.555, 10.423, 1.119], [10.111, 3.89, 0.036], [2.935, 10.426, 8.707], [5.96, 3.773, 5.956], [7.827, 1.869, 0.166], [5.091, 9.03, 6.246], [6.047, 1.282, 3.298], [8.57, 9.845, 6.599], [8.919, 9.835, 2.657], [0.639, 2.063, 3.269], [5.198, 7.035, 8.881]], "Zn": [[7.619, 4.257, 8.628], [5.926, 0.854, 8.059], [5.223, 5.64, 3.087], [4.869, 3.287, 9.143], [4.947, 0.304, 0.374], [8.616, 6.869, 8.542], [6.045, 3.93, 1.194], [3.471, 10.448, 3.341], [7.592, 6.421, 0.588], [5.846, 8.526, 2.887], [2.927, 4.891, 6.697], [8.69, 4.701, 2.85], [0.818, 4.667, 4.705], [2.133, 2.427, 9.488], [8.619, 2.013, 4.872], [0.175, 5.153, 7.764], [0.358, 1.979, 6.666], [10.581, 10.255, 9.267], [3.306, 7.926, 1.017]]}}, "structure_relaxed_by_dft": {"cubic_cell_side_angstrom": 10.655, "positions_angstrom": {"O": [[8.701, 3.161, 1.435], [3.75, 9.128, 4.803], [3.663, 8.487, 7.906], [4.39, 1.189, 4.393], [4.016, 5.059, 8.378], [5.701, 7.237, 6.964], [4.633, 3.84, 2.538], [8.834, 9.884, 8.599], [1.213, 8.621, 5.142], [9.146, 9.223, 4.724], [0.848, 3.081, 1.392], [2.054, 3.493, 3.699], [9.31, 2.379, 9.564], [1.031, 3.941, 6.481], [1.222, 9.565, 7.931], [6.624, 10.299, 6.655], [8.719, 0.044, 0.742], [8.33, 7.806, 6.886], [6.64, 0.499, 9.845], [2.591, 1.237, 2.136], [4.156, 6.637, 10.511], [4.196, 7.207, 2.757], [4.065, 1.348, 9.477], [2.041, 1.603, 7.636], [1.519, 6.538, 8.566], [6.604, 3.42, 10.07], [5.92, 8.729, 9.596], [5.18, 10.301, 2.318], [7.877, 0.594, 3.571], [0.035, 6.703, 6.465], [8.704, 6.15, 4.312], [6.886, 6.096, 9.402], [0.036, 0.309, 2.494], [1.117, 4.081, 9.495], [10.054, 8.156, 2.588], [7.472, 4.879, 6.723], [6.107, 2.712, 7.611], [0.465, 9.056, 0.136], [3.958, 3.421, 5.998], [9.369, 5.087, 9.021], [3.29, 9.723, 0.026], [6.14, 1.898, 1.419], [6.906, 5.437, 2.057], [5.703, 5.446, 4.887], [1.031, 6.301, 3.694], [1.387, 1.234, 5.007], [6.383, 8.285, 4.711], [6.828, 2.743, 4.487], [1.742, 6.463, 0.813], [9.649, 5.549, 1.18], [4.15, 0.184, 7.004], [9.882, 3.285, 4.056], [1.301, 0.752, 10.024], [8.888, 7.679, 10.323], [3.426, 3.733, 0.013], [7.395, 8.638, 1.682], [9.316, 1.072, 6.365], [2.309, 9.019, 2.453], [2.929, 6.614, 5.849]], "Sn": [[7.194, 6.629, 5.621], [7.651, 9.358, 10.27], [2.871, 3.297, 1.893], [10.586, 7.29, 0.867], [1.711, 7.82, 7.028], [3.143, 1.62, 5.902], [2.629, 7.591, 4.044], [2.592, 5.491, 9.883], [10.227, 7.475, 4.611], [1.559, 10.402, 1.123], [10.098, 3.876, 0.034], [2.921, 10.404, 8.698], [5.945, 3.771, 5.938], [7.826, 1.854, 0.155], [5.082, 9.02, 6.236], [6.028, 1.293, 3.283], [8.558, 9.835, 6.583], [8.901, 9.816, 2.644], [0.64, 2.061, 3.265], [5.186, 7.018, 8.861]], "Zn": [[7.592, 4.26, 8.601], [5.915, 0.849, 8.045], [5.205, 5.614, 3.075], [4.859, 3.275, 9.124], [4.935, 0.323, 0.387], [8.606, 6.852, 8.522], [6.048, 3.923, 1.178], [3.461, 10.427, 3.353], [7.592, 6.427, 0.602], [5.832, 8.504, 2.874], [2.903, 4.877, 6.679], [8.667, 4.688, 2.847], [0.791, 4.657, 4.7], [2.136, 2.427, 9.473], [8.599, 2.01, 4.852], [0.167, 5.135, 7.752], [0.347, 1.968, 6.672], [10.546, 10.26, 9.266], [3.317, 7.921, 1.018]]}}, "run_times": ["melt and quench on the learned potential PET-MAD-S 1.6, 3 runs (101 atoms): 8,830 to 10,405 s each on 4 vCPUs (AMD EPYC).", "r²SCAN response to a field in our DFT code, 4 runs (98 to 101 atoms): 26 to 30 s each on one H100."]}